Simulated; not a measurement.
{"fragment": "SiClF2", "formula": "SiClF2", "face": "ZrSi₂(021)", "about": "Part of a network of reactions for the thermal atomic layer deposition of ZrSi2 on itself. The slab was cut from the crystal at rev-vdW-DF2's lattice (a = 3.698, b = 14.789, c = 3.674 Å), and is 8.9 Å thick, with its lowest 56% of atoms held and Si outermost. In rev-vdW-DF2 it had the lowest surface energy, by only 2.8%, of 36 endings of 9 low-index faces that aren't polar, each in its smallest cell, at chemical potentials midway between those of the film's equilibria with its two neighbouring solids. In rev-vdW-DF2's tests of this slab with Cl, CO and an adatom, a finer k-mesh than the energies' moved an energy of adsorption by up to 0.02 eV (1.3%), a wider cell (where the site was the same) by 0.03 eV (2.3%), and more held layers by 0.10 eV (7.1%), where the percentages are of those energies' mean size. By rev-vdW-DF2's static energies this ending would take up more Si even at the film's Si-poor limit, so a lone fragment here binds to a face that would probably be partly covered.", "method": "Plane-wave PAW DFT. rev-vdW-DF2 made the structures and vibrations, from starts that learned potentials proposed, and r²SCAN+rVV10, optB88-vdW and RPBE are single points on those structures. optB88-vdW is close kin to rev-vdW-DF2, so their agreement shows little, and RPBE has no dispersion, so it binds large fragments too weakly. A star marks what is adsorbed. Each fragment is alone in its cell on a clean face, where a film that grows is crowded and rough. Energies are electronic, with no zero-point energy unless they say so. The slab is Zr18Si36, with its lowest 30 atoms held, in a cell of 0.92 nm² by 25 Å, with a dipole correction. Its k-mesh is 2×2 shifted for structures and 3×3 for energies, which are extrapolated from a Gaussian smearing of 0.2 eV. Each energy had a search for lower electronic states. rev-vdW-DF2's also tested for a magnet, and the other methods have spin only where it found one. Free molecules and solids were relaxed in rev-vdW-DF2 too, in cells and meshes of their own, and each method has one cutoff for them and the slab. Atoms count as bonded within 1.22 times the sum of their covalent radii plus 0.1 Å, and hollows of different stacking aren't told apart. Wavenumbers are with the slab held still, so by the reduced mass the stretch of a bond to one of its atoms is too low, by up to about half where that atom is much the lighter.", "search": "The learned potential PET-MAD relaxed 112 starts, which were made by docking it at random sites. It then tried 64 changes to the lowest. Another learned potential relaxed 144 more starts. DFT relaxed 5 of the proposed structures.", "known_errors": ["Against 9 binding energies of H, O and small molecules on Ru, Rh and Ir, derived from measurements, the mean absolute error was 0.33 eV (29% of the mean size) in rev-vdW-DF2, 0.49 (43%) in r²SCAN+rVV10, 0.33 (29%) in optB88-vdW and 0.29 (25%) in RPBE. In rev-vdW-DF2, all of them were too strong. RPBE's error is mostly that of NH₃ and two alkanes, which it binds too weakly or not at all. In rev-vdW-DF2, 7 differences between them of over 0.2 eV (0.61 on average) were 25% off, and 100% had the right sign. So rev-vdW-DF2 missed our pass mark (0.2 eV and 25%, with differences under 50% off and 85% right in sign). Trends between faces are barely tested. No measured case had a halogen, a precursor or a large ligand, or was on Mo or a compound.", "A random 75 early fragments were searched again, about three times as hard and from another seed. In rev-vdW-DF2 that found a state over 0.1 eV lower (3% of a mean formation energy) in 6 of them, by at most 0.8 eV. The larger ones among them had had about 50 to 65 starts on PET-MAD, where later ones have 112."], "first_starts_that_became_something_else_on_PET-MAD": {"SiF2* + Cl*": 12, "SiClF* + F*": 3}, "formation_energy_eV": {"reaction": "2 HF(g) + SiH4(g) + HCl(g) → SiClF2* + 3.5 H2(g)", "rev-vdW-DF2": -4.29, "r²SCAN+rVV10": -4.58, "optB88-vdW": -4.44, "RPBE": -3.3, "range": "1.28 eV, 31% of their mean size (0.29 eV without RPBE)", "signs": "agree"}, "in_rev-vdW-DF2": {"bonded": "Si to 1 Si; Cl to 1 Zr", "bonds_to_the_slab_Å": {"Si2–Si(s)": [2.3], "Cl4–Zr(s)": [2.98]}, "own_bonds_Å": {"F1–Si2": 1.6, "Si2–F3": 1.6, "Si2–Cl4": 2.1}, "bader_charge_e": -0.51, "bader_charges_e": {"F1": -0.85, "Si2": 1.95, "F3": -0.85, "Cl4": -0.75}, "work_function_eV": {"clean": 4.95, "with_it": 5.16}, "d_band_centre_of_the_bonded_atoms_when_clean_eV": 1.3, "largest_move_of_a_slab_atom_Å": 0.25, "wavenumbers_cm-1": "31 52 64 106 132 162 205 268 374 481 828 889", "poses_and_their_eV_above_it_on_the_structures_mesh": [["F to 1 Zr; Si to 1 Si and 1 Zr", 0.0], ["Si to 1 Si; Cl to 1 Zr", 0.0]], "structure_Å": "F1 0.00 0.00 2.47; Si2 0.26 1.36 1.66; F3 1.41 2.12 2.46; Cl4 -1.48 2.51 1.95; Si(s) 0.59 1.14 -0.60; Zr(s) -1.76 2.71 -1.01"}, "run_times": ["a search for a fragment's poses with the learned potential PET-MAD (58 atoms): 264 s on 16 vCPUs (AMD EPYC).", "relaxations with a learned potential, and not DFT (58 atoms): 19 s on one shared H100.", "rev-vdW-DF2 relaxation of a slab, 6 runs (54 to 58 atoms): 18 to 86 s each on 16 vCPUs (AMD EPYC, Intel Xeon).", "rev-vdW-DF2 single point on a slab, with a search for lower electronic states, 4 runs (54 to 58 atoms): 11 to 156 s each on 16 vCPUs (AMD EPYC, Intel Xeon).", "r²SCAN+rVV10 single point on a slab, with a search for lower electronic states, 2 runs (54 to 58 atoms): 59 to 105 s each on 16 vCPUs (AMD EPYC, Intel Xeon).", "optB88-vdW single point on a slab, with a search for lower electronic states, 2 runs (54 to 58 atoms): 21 to 50 s each on 16 vCPUs (AMD EPYC, Intel Xeon).", "RPBE single point on a slab, with a search for lower electronic states, 2 runs (54 to 58 atoms): 16 to 36 s each on 16 vCPUs (AMD EPYC, Intel Xeon).", "rev-vdW-DF2 force constants of an adsorbate by finite differences in the DFT code (58 atoms): 163 s on 16 vCPUs (AMD EPYC)."]}